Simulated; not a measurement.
{"conductor": "RuAl (CsCl type)", "boundary": "Σ7 (321)[-111] symmetric tilt boundary", "disorientation_deg": 38.2, "guest": "P in place of Ru", "series": ["The resistance that guests add to the Σ7 (321)[-111] symmetric tilt boundary of RuAl (CsCl type)", "The resistance that P adds to conductors' grain boundaries"], "method": "Landauer transmission at zero bias between two semi-infinite perfect crystals, from plane-wave PAW DFT in our DFT code, in r²SCAN, PBEsol and LAK (the meta-GGA of Lebeda, Aschebrock and Kümmel), all on one structure. The junction's potential comes from a slab of 122 atoms, with about 15 Å or more of each crystal, k-points that span 38 Å or more, a Gaussian smearing of 0.1 eV and no search for lower electronic states. Each crystal's potential comes from a bulk run of its own. The plane waves fade out smoothly around 450 eV in r²SCAN, 360 eV in PBEsol and 570 eV in LAK. The conductance per area, G, is averaged over the electrons' energies at 300 K, with the atoms at rest, and is summed over 484 inequivalent k-points in r²SCAN, which the program refined. With G₁ and G₂ the perfect crystals' ballistic conductances, the specific resistance is 1/G − (1/G₁ + 1/G₂)/2, a formula that takes the arriving electrons' directions to be randomised. 1 fΩ m² is 10⁻¹⁵ Ω m². Those sizes and methods are of the cell with 3.0 guests per nm². The clean boundary has the same cutoffs, in its own repeat.", "structure_found_by": "The clean boundary is flat, ordered and at 0 K. 764 trials on interatomic potentials, ranked by the learned potential PET-MAD, proposed its forms, at the crystal's own composition. r²SCAN relaxed the best in a periodic bicrystal, whose boundaries are about 12 Å apart, and this is the lowest that ended soundly, or the simplest that ties with it. It was then set between two perfect crystals at r²SCAN's lattice, which were held at the offset of that bicrystal's grains, and r²SCAN relaxed the 19 Å between them again, in a slab with about 7 Å or more of each. At 1.0 guests per nm², a learned potential proposed the guest's sites, r²SCAN relaxed 7 of them, and the lowest sound one was taken. Each denser cell starts from that site in a smaller repeat, with no new search, so it needn't be the lowest form at its coverage, and whether it would form wasn't calculated. Every cell was relaxed as a bicrystal with guests at one of its two boundaries, whose grains could part and slide, and then between perfect crystals as the clean one was. The guests are an ordered array, and not a random one. The dilute guest had no moment over 0.1 μB, so no cell has spin.", "tests": "On 15 ordered grain boundaries in 11 conductors, 25 Å of each crystal in the slab changed the resistance by at most 0.5%. Relaxing a region about 10 Å thicker around each of those boundaries changed its resistance by at most 2%. As a second code, SIESTA with TBtrans repeated 200 of our smaller ordered boundaries in PBEsol, on the same structures and by the same formula. Of those, 95 had a guest, and 183 were drawn at random. It gave no result on 2 more. Our DFT code's whole resistance differed from SIESTA's by a median 1.3%, and by at most 20%. In seven null tests, in which the guest was the host's own atom in a shaken supercell, the resistance came within 1.5% of the clean boundary's, and our margin for a real change is twice that. Without the refined run, what the guests add in the main method moved by a median 0.2% of the clean boundary's resistance, and by at most 3%, in 51 cells of 19 cases. A null test at copper's coherent twin was then 3.6% off, so without that run the margin is 7% at a boundary that reflects under a tenth.", "lab_check": "We found no usable measurement of what a known amount of an impurity adds to a boundary's resistance. On elemental metals' clean boundaries this method missed its lab check, as in earlier studies, since real polycrystals resisted up to several times as much.", "the_dilute_site": {"about": "In r²SCAN, PBEsol and RPBE, on r²SCAN's structures, scaled to each method's lattice, at a fixed length and at 0 K. A negative energy favours the boundary over the guest's lowest such site in the bulk. That form was also relaxed in a larger cell, of 432 sites, and these energies count from there. In 20 tests, twice the area moved such an energy by about 0.04 eV on average (3 to 6% of the mean size), and by 0.2 eV at most. The lab check above isn't of these energies.", "sort": "in place of Ru", "distance_from_the_boundary's_plane_A": 0.1}, "by_coverage": [{"guests_per_nm2": 1.0, "guests'_spacing_along_their_rows_and_between_those_A": [9.4, 10.6], "doubts": ["Some of these results are doubtful; see the notes after them."], "results": {"r²SCAN": {"specific_resistance_fOhm_m2": 1.32, "conductance_per_fOhm_m2": 0.4869, "perfect_crystal's_ballistic_conductance_per_fOhm_m2": 1.37, "percent_of_channels_reflected": 64.4, "program's_estimate_of_the_k_sum's_error_in_the_conductance_percent": 0.8}, "PBEsol": {"specific_resistance_fOhm_m2": 1.25, "conductance_per_fOhm_m2": 0.5053, "perfect_crystal's_ballistic_conductance_per_fOhm_m2": 1.37, "percent_of_channels_reflected": 63.0, "program's_estimate_of_the_k_sum's_error_in_the_conductance_percent": 0.8}, "LAK": {"specific_resistance_fOhm_m2": 1.41, "conductance_per_fOhm_m2": 0.4658, "perfect_crystal's_ballistic_conductance_per_fOhm_m2": 1.36, "percent_of_channels_reflected": 65.9, "program's_estimate_of_the_k_sum's_error_in_the_conductance_percent": 0.8}}, "clean_boundary's_specific_resistance_fOhm_m2": {"r²SCAN": 1.12, "PBEsol": 1.07, "LAK": 1.18}, "added_resistance_fOhm_m2": {"r²SCAN": 0.2, "PBEsol": 0.18, "LAK": 0.23}, "added_as_percent_of_the_clean": {"r²SCAN": 18, "PBEsol": 17, "LAK": 20}, "agreement": "All 3 methods with a value have it raise the resistance, by 17% to 20%.", "in_r²SCAN": {"guest's_neighbours_within_1.25_times_its_shortest_bonds_A": {"Ru": [2.45, 2.54, 2.61, 2.76], "Al": [2.49, 2.54, 2.6, 2.7, 2.7, 2.74, 2.82]}, "widening_over_the_clean_boundary_A": 0.02, "grains'_slide_from_the_start_A": 0.22, "largest_change_in_a_distance_under_3.5_A_from_the_start_A": 0.19, "guest's_Bader_charge_e": -1.27}, "notes_on_the_results": {"doubts": ["In r²SCAN and PBEsol and LAK this cell or the clean one lacks the second, refined self-consistent run, so their difference is less sure."]}}, {"guests_per_nm2": 3.0, "guests'_spacing_along_their_rows_and_between_those_A": [5.2, 6.5], "doubts": ["Some of these results are doubtful; see the notes after them."], "results": {"r²SCAN": {"specific_resistance_fOhm_m2": 1.62, "conductance_per_fOhm_m2": 0.4253, "perfect_crystal's_ballistic_conductance_per_fOhm_m2": 1.37, "percent_of_channels_reflected": 68.9, "program's_estimate_of_the_k_sum's_error_in_the_conductance_percent": 0.8}, "PBEsol": {"specific_resistance_fOhm_m2": 1.57, "conductance_per_fOhm_m2": 0.435, "perfect_crystal's_ballistic_conductance_per_fOhm_m2": 1.37, "percent_of_channels_reflected": 68.2, "program's_estimate_of_the_k_sum's_error_in_the_conductance_percent": 0.8}, "LAK": {"specific_resistance_fOhm_m2": 1.68, "conductance_per_fOhm_m2": 0.4147, "perfect_crystal's_ballistic_conductance_per_fOhm_m2": 1.36, "percent_of_channels_reflected": 69.6, "program's_estimate_of_the_k_sum's_error_in_the_conductance_percent": 0.8}}, "clean_boundary's_specific_resistance_fOhm_m2": {"r²SCAN": 1.12, "PBEsol": 1.07, "LAK": 1.18}, "added_resistance_fOhm_m2": {"r²SCAN": 0.5, "PBEsol": 0.5, "LAK": 0.5}, "added_as_percent_of_the_clean": {"r²SCAN": 45, "PBEsol": 47, "LAK": 42}, "agreement": "All 3 methods with a value have it raise the resistance, by 42% to 47%.", "in_r²SCAN": {"guest's_neighbours_within_1.25_times_its_shortest_bonds_A": {"Ru": [2.26, 2.31, 2.44], "Al": [2.54, 2.54, 2.64, 2.69, 2.79]}, "widening_over_the_clean_boundary_A": 0.04, "grains'_slide_from_the_start_A": 1.4, "largest_change_in_a_distance_under_3.5_A_from_the_start_A": 1.09, "guest's_Bader_charge_e": -0.95}, "notes_on_the_results": {"doubts": ["From its start at the searched site the grains slid by 1.4 Å, and neighbours' distances changed by up to 1.1 Å. So the boundary has changed its form, and the added resistance includes that.", "In r²SCAN and PBEsol and LAK this cell or the clean one lacks the second, refined self-consistent run, so their difference is less sure."]}}], "the_boundary": {"about": "In r²SCAN, for the clean boundary in the periodic bicrystal. A bond joins unlike atoms within 3.23 Å. An atom is disturbed if its neighbours lie, as a root mean square, over a tenth of the shortest bond from their places in either grain.", "lattice_constants_A": [2.983, 2.983, 2.983], "energy_J_m2": 1.542, "excess_volume_A3_per_A2": 0.24, "repeat's_area_A2": 33.3, "the_boundary's_plane_is": "no mirror or glide plane", "disturbed_atoms_per_nm2": 36.0, "net_bonds_missing_per_nm2": 9.0, "shortest_distances_A": {"bicrystal": {"Al–Al": 2.7, "Al–Ru": 2.43, "Ru–Ru": 2.59}, "bulk": {"Al–Al": 2.98, "Al–Ru": 2.58, "Ru–Ru": 2.98}}}, "structure_at_3.0_guests_per_nm2": {"guest's_place_among_the_atoms_between_counted_from_0": 23, "repeat_in_the_plane_A": [[5.1668, 0.0, 0.0], [1.7223, 6.4441, 0.0]], "lower_crystal": {"fills_the_heights_below_A": 3.224, "vectors_A": [[-5.1668, 0.0, 0.0], [-1.7223, -6.4441, 0.0], [1.7223, 2.3015, 0.7972]], "atoms_A": [["Ru", 3.476, 5.915, 3.623], ["Al", 4.337, 6.375, 6.015]]}, "atoms_between_A": [["Al", 6.067, 5.916, 3.629], ["Ru", 3.485, 5.918, 3.626], ["Al", 0.899, 1.777, 4.433], ["Ru", 3.48, 1.768, 4.421], ["Al", 2.598, 4.069, 5.201], ["Ru", 5.183, 4.076, 5.206], ["Al", 4.345, 6.385, 6.038], ["Ru", 1.763, 6.381, 6.019], ["Al", 4.337, 2.223, 6.815], ["Ru", 1.753, 2.241, 6.836], ["Al", 6.015, 4.542, 7.567], ["Ru", 3.435, 4.519, 7.575], ["Al", 0.931, 0.411, 8.433], ["Ru", 3.495, 0.398, 8.451], ["Ru", 5.223, 2.701, 9.217], ["Al", 2.64, 2.666, 9.276], ["Al", 4.315, 4.959, 9.852], ["Ru", 1.736, 4.989, 9.953], ["Al", 4.37, 0.979, 10.795], ["Ru", 1.829, 0.701, 10.993], ["Al", 0.958, 3.077, 11.509], ["Ru", 3.542, 3.338, 11.778], ["Al", 1.967, 5.513, 12.282], ["P", 4.503, 5.363, 12.354], ["Ru", 5.41, 1.521, 13.39], ["Al", 2.812, 1.505, 13.393], ["Ru", 5.594, 5.714, 14.308], ["Al", 3.021, 5.782, 14.563], ["Ru", 3.914, 3.405, 14.866], ["Al", 1.298, 3.409, 15.024], ["Ru", 2.15, 1.177, 15.857], ["Al", 4.725, 1.164, 15.903], ["Al", 4.673, 5.244, 16.696], ["Ru", 2.08, 5.254, 16.718], ["Al", 3.031, 2.989, 17.417], ["Ru", 5.591, 2.985, 17.449], ["Ru", 3.823, 0.68, 18.257], ["Al", 1.248, 0.677, 18.257], ["Al", 6.403, 4.818, 19.09], ["Ru", 3.828, 4.816, 19.07], ["Al", 4.707, 2.516, 19.841], ["Ru", 2.122, 2.517, 19.844], ["Al", 2.98, 0.217, 20.651], ["Ru", 0.399, 0.216, 20.657], ["Al", 2.972, 4.353, 21.452], ["Ru", 5.56, 4.352, 21.46]], "upper_crystal": {"fills_the_heights_above_A": 21.848, "vectors_A": [[5.1668, 0.0, 0.0], [1.7223, 6.4441, 0.0], [-1.7223, -2.3015, 0.7972]], "atoms_A": [["Ru", 2.12, 1.133, 15.869], ["Al", 1.259, 0.672, 18.261]]}}, "run_times": ["r²SCAN relaxation between two leads, in our DFT code (82 atoms): 14 s on one H200.", "r²SCAN relaxation of a bicrystal and its third vector, in our DFT code, 2 runs (180 atoms): 147 to 164 s each on 32 vCPUs (AMD EPYC).", "r²SCAN relaxation between two leads, in our DFT code, 2 runs (82 to 246 atoms): 92 to 554 s each on 32 vCPUs (AMD EPYC).", "r²SCAN transmission in our DFT code (366 atoms): 456 s on one H100.", "PBEsol transmission in our DFT code (366 atoms): 363 s on one H100.", "LAK transmission in our DFT code (366 atoms): 523 s on one H100.", "r²SCAN transmission in our DFT code, 2 runs (122 atoms): 1,322 to 2,064 s each on 32 vCPUs (Intel Xeon).", "PBEsol transmission in our DFT code, 2 runs (122 atoms): 525 to 1,170 s each on 32 vCPUs (AMD EPYC, Intel Xeon).", "LAK transmission in our DFT code, 2 runs (122 atoms): 802 to 1,176 s each on 32 vCPUs (AMD EPYC, Intel Xeon).", "r²SCAN relaxation of a bicrystal and its third vector, in our DFT code, 2 runs (60 atoms): 137 to 143 s each on 16 vCPUs (AMD EPYC 9755, Intel Xeon 6975P-C)."]}